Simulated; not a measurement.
{"formula": "Y2MgSi2", "space_group": "P4/mbm", "property": "surface energy and work function", "of": {"face": "(1 1 0)", "terminations": ["2 Mg, with Y at 0.72 Å beneath it as cut", "Y, with Si at 0.62 Å beneath it as cut"]}, "method": {"name": "r²SCAN on a slab", "program": "dft", "known_error": "In our r²SCAN tests, work functions were 0.2 eV too low on average and up to 0.7 (37 faces of 16 crystals), and five elements' mean surface energies within 21% of measurement; compounds' are untested."}, "notes": ["The surface stress is rough: in our test on one face of a metal, it went from 0.8 to 1.9 N/m with the mesh and the thickness.", "The cut breaks 18.7 Y–Mg (3.38 Å), 9.3 Mg–Si (2.87 Å) and 9.3 Y–Si (2.96 Å) bonds per nm², for the two new faces together.", "The slab's two sides differ, so its energy and stress are their means, and any pair of numbers is in the order of the terminations.", "The slab is bare and stoichiometric. A learned potential (PET-OMat) chose its cut and starting positions, from which r²SCAN relaxed it, with its middle held. A reconstruction may have been missed, and no other thickness was tried."], "values": {"mean_surface_energy_J_per_m2": 1.52, "work_function_eV": [3.69, 2.68], "mean_tensile_surface_stress_averaged_over_directions_N_per_m": 0.9, "outer_atoms_move_out_from_slab_middle_A": [{"Mg": -0.05}, {"Y": -0.2}]}, "structure": {"cell": {"a": 7.182, "c": 4.22}, "sites": [["Y", "4g", 0.1788, 0.6788, 0], ["Mg", "2b", 0, 0, 0.5], ["Si", "4h", 0.3826, 0.8826, 0.5]], "relaxed_in": "r²SCAN", "starting_structure": "a calculated one from the Materials Project", "slab": {"atoms": 30, "thickness_A": 15.2, "surface_cell": {"a": 4.22, "b": 10.16, "gamma": 90.0}}}, "ground_state": {"method": "r²SCAN", "program": "dft", "energy_above_hull_meV_per_atom": 0, "magnetic_order": "none"}, "notes_on_the_results": {"notes": ["Another cut of this face gives 1.46 J/m²."]}, "run_times": {"this_property": ["The learned potential PET-OMat, first guess at the structure, which DFT may not use (10 atoms): 11 s on 4 vCPUs (AMD EPYC).", "The learned potential PET-OMat, screening and relaxations of candidate slabs, 3 runs (at most 112 atoms): from 32 s (1 face) to 1.9 min (12 faces) on 16 vCPUs, summing to 3.0 min.", "r²SCAN relaxation in a fixed cell, 5 runs (cell with vacuum): from 36 s (20 atoms, 54 k-points, 5 steps) to 1.8 min (40 atoms, 24 k-points, 5 steps) on 16 vCPUs, summing to 5.2 min.", "r²SCAN single point, 9 runs: from 17 s (10 atoms, 1,040 k-points) to 93 s (40 atoms, 40 k-points, cell with vacuum) on 16 vCPUs (Intel Xeon), summing to 7.2 min.", "Together these used 4.1 vCPU-hours.", "These runs were for 5 cuts of its faces together."]}}